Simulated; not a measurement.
{"formula": "ZrVMo14", "space_group": "Cmmm", "property": "Bader charges", "method": {"name": "r²SCAN, with Bader's analysis of the density", "program": "our DFT code", "known_error": "In our tests on over 100 crystals, our DFT code's and VASP's mean charges of an element differed by 0.01 e in the median, and by about 0.3 e at most, in perchlorates, where our DFT code's match a calculation with all the electrons."}, "notes": ["Sites are numbered by element in the order of the structure's list, and are given only where an element's atoms differ by 0.05 e or more.", "A Bader charge is not an oxidation state: in a salt it's usually smaller, and in an alloy it also counts how the atoms share the space.", "Our own script averages the atoms' charges, and gives any maximum of the density on a bond between two like atoms of a non-metal or metalloid to those atoms.", "Electrons between the atoms, as in an electride, count as an atom's unless the density has a maximum there."], "values": {"mean_charges_e": {"Zr": 1.15, "V": 0.7, "Mo": -0.13}, "charges_of_unlike_sites_e": {"Mo1": 0.04, "Mo2": -0.01, "Mo3": -0.38, "Mo4": -0.01, "Mo5": -0.08, "Mo6": -0.2}, "mean_basin_volumes_Å3": {"Zr": 12.9, "V": 11.5, "Mo": 16.3}}, "structure": {"cell": {"a": 6.314, "b": 8.947, "c": 8.942}, "sites": [["Zr", "2a", 0, 0, 0], ["V", "2b", 0.5, 0, 0], ["Mo", "2c", 0.5, 0, 0.5], ["Mo", "2d", 0, 0, 0.5], ["Mo", "4e", 0.25, 0.25, 0], ["Mo", "4f", 0.25, 0.25, 0.5], ["Mo", "8n", 0, 0.2516, 0.2506], ["Mo", "8o", 0.2539, 0, 0.2548]], "relaxed_in": "r²SCAN", "starting_structure": "a calculated one from the Alexandria database"}, "ground_state": {"method": "r²SCAN", "program": "our DFT code", "energy_above_hull_meV_per_atom": 38, "magnetic_order": "none"}, "run_times": {"this_property": ["Our DFT code, r²SCAN single point with Bader charges (16 atoms, 864 k-points): 39 s on 16 vCPUs (AMD EPYC)."]}}